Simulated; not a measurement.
{"formula": "Y5Ru4Zn", "space_group": "P4/mmm", "property": "Bader charges", "method": {"name": "r²SCAN, with Bader's analysis of the density", "program": "our DFT code", "known_error": "In our tests on over 100 crystals, our DFT code's and VASP's mean charges of an element differed by 0.01 e in the median, and by about 0.3 e at most, in perchlorates, where our DFT code's match a calculation with all the electrons."}, "notes": ["Sites are numbered by element in the order of the structure's list, and are given only where an element's atoms differ by 0.05 e or more.", "A Bader charge is not an oxidation state: in a salt it's usually smaller, and in an alloy it also counts how the atoms share the space.", "Our own script averages the atoms' charges, and gives any maximum of the density on a bond between two like atoms of a non-metal or metalloid to those atoms.", "Electrons between the atoms, as in an electride, count as an atom's unless the density has a maximum there."], "values": {"mean_charges_e": {"Y": 1.5, "Ru": -1.61, "Zn": -1.06}, "charges_of_unlike_sites_e": {"Ru1": -1.54, "Ru2": -1.68}, "mean_basin_volumes_Å3": {"Y": 15.0, "Ru": 25.5, "Zn": 25.1}}, "structure": {"cell": {"a": 3.415, "c": 17.319}, "sites": [["Y", "1a", 0, 0, 0], ["Y", "2g", 0, 0, 0.1943], ["Y", "2g", 0, 0, 0.3879], ["Ru", "2h", 0.5, 0.5, 0.0981], ["Ru", "2h", 0.5, 0.5, 0.2961], ["Zn", "1d", 0.5, 0.5, 0.5]], "relaxed_in": "r²SCAN", "starting_structure": "a calculated one from the Alexandria database"}, "ground_state": {"method": "r²SCAN", "program": "our DFT code", "energy_above_hull_meV_per_atom": 16, "magnetic_order": "none"}, "run_times": {"this_property": ["Our DFT code, r²SCAN single point with Bader charges (10 atoms, 400 k-points): 28 s on 4 vCPUs (AMD EPYC)."]}}